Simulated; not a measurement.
{"formula": "K8ZnTl10", "space_group": "P4/nnc", "property": "band gap", "method": {"name": "HSE06, without phonons or spin–orbit coupling", "program": "dft", "known_error": "In our tests on 27 semiconductors to which it gave under 1 eV, HSE06 missed the measured gap by 0.2 eV on average."}, "notes": ["Spin–orbit coupling, which is left out, may narrow or close this gap.", "In our tests on 202 insulators with thallium, it took 0.15 eV off the gap in the median, and up to 1.0."], "structure": {"origin_choice": 2, "cell": {"a": 10.326, "c": 13.855}, "sites": [["K", "16k", 0.0462, 0.6752, 0.1041], ["Zn", "2a", 0.25, 0.25, 0.25], ["Tl", "4e", 0.25, 0.25, 0.041], ["Tl", "16k", 0.0104, 0.1552, 0.3389]], "relaxed_in": "r²SCAN", "starting_structure": "a measured one from the Crystallography Open Database"}, "values": {"band_gap_eV": 0.3, "gap_type": "indirect", "valence_top_at": "R", "conduction_bottom_at": "Γ", "least_direct_gap_eV": 0.35, "least_direct_gap_at": "Γ", "band_gap_with_spin_orbit_eV": null}, "ground_state": {"method": "r²SCAN", "program": "dft", "energy_above_hull_meV_per_atom": 0, "band_gap_eV": 0.2, "band_gap_with_spin_orbit_eV": 0.0, "magnetic_order": "none"}, "notes_on_the_results": {"notes": ["HSE06 with spin–orbit coupling gave no result. By the plan of the DFT code, the quick way to the hybrid's levels with spin–orbit coupling needs more memory than this cell's run had here, and no run with more gave a result. Another build or program may need far less.", "The remaining notes are on the crystal's structure and ground state.", "Spin–orbit coupling takes the ground state's density of states at the Fermi level from 0.00 to 0.21 per eV per atom."]}, "run_times": {"this_property": ["HSE06 single point with band energies, 6 runs (38 atoms, bands at 3 k-points): from 33 s (4 k-points) to 67 s (8 k-points) on 32 vCPUs (Intel Xeon), summing to 4.9 min.", "The DFT code, check of an input that wasn't run, unfinished: 29 s on 32 vCPUs (Intel Xeon).", "r²SCAN+SOC single point with band energies (38 atoms, 18 k-points, with a search for the band edges over many further k-points): 96 s on 16 vCPUs (AMD EPYC).", "Together these used 3.3 vCPU-hours.", "Of these, the runs added for a study of the band edges with spin–orbit coupling (methods run: r²SCAN+SOC) used 26 vCPU-minutes.", "A calculation may also rest on runs that weren't added for it."]}}